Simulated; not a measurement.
{"formula": "Na4Cr3VSe8", "space_group": "R-3m", "property": "a calculation that gave no result", "of": {"calculation": "a calculation of field gradients", "settings": {"element": "Na", "spin_orbit": false}}, "method": {"name": "a calculation of field gradients, for the crystal as relaxed in r²SCAN", "program": "dft"}, "notes": ["The remaining notes are on the crystal's structure and ground state.", "r²SCAN can choose the wrong magnetic order, or give one to a crystal that really has none."], "caution": "The crystal's structure or ground state is in some doubt; see the notes after the results.", "structure": {"cell": {"a": 7.527, "c": 20.358}, "sites": [["Na", "3a", 0, 0, 0], ["Na", "9e", 0.5, 0, 0], ["Cr", "9d", 0.5, 0, 0.5], ["V", "3b", 0, 0, 0.5], ["Se", "6c", 0, 0, 0.234], ["Se", "18h", 0.1656, 0.8344, 0.0985]], "relaxed_in": "r²SCAN", "starting_structure": "a calculated one from the Alexandria database"}, "ground_state": {"method": "r²SCAN", "program": "dft", "energy_above_hull_meV_per_atom": 2, "magnetic_order": "ferromagnetic", "kind_of_order_is_decided_in_this_method": false}, "notes_on_the_results": {"notes": ["The electrons settled in another state when they were calculated again.", "The remaining notes are on the crystal's structure and ground state.", "Without a U, the gap in r²SCAN of a compound with moments on an open d shell can be several times too narrow."]}, "run_times": {"this_calculation": ["r²SCAN single point with electric field gradients, 3 runs (32 atoms, 392 k-points, spin-polarised): 75 min to 2.0 h each on 16 vCPUs (Intel Xeon), summing to 4.9 h."]}}